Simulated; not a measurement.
{"formula": "Pb3Mn5V2O16", "space_group": "P-3m1", "property": "infrared spectrum", "method": {"name": "r²SCAN+U (U = 1.7 eV on Mn and 1 eV on V), from the harmonic vibrations at Γ and the Born charges, with those charges from Berry phases, and with the electronic permittivity in HSE06", "program": "dft", "known_error": "In our tests of r²SCAN on 200 measured infrared and Raman lines of 41 crystals, half of the frequencies were within 1.6% and nine in ten within 7%, soft ones worst, but no intensity was compared with a measurement; none of those tests was on a magnet."}, "notes": ["In our tests HSE06's electronic permittivity was 5% below the measured one in MnO, and 7 to 25% below PBEsol+U's in four oxides.", "By symmetry, the optical modes are 9A1g + 11Eg, seen in Raman spectra alone; 11A2u + 14Eu, seen in infrared spectra alone; and 3A1u + 2A2g, seen in neither.", "Only a few kinds of bond are examined in naming a mode's motion, so it may also stretch others.", "The lines are at their harmonic, transverse frequencies, and a negative one is imaginary. Stability away from Γ wasn't calculated. Intensities are areas, averaged over directions and for a mole of the formula as it's written. A relative one has the largest as 100, and is null where symmetry forbids the line. Brackets give the direction of the field that is absorbed. Only the main shares of the kinetic energy are given.", "The values leave out spin–orbit coupling.", "The remaining notes are on the crystal's structure and ground state.", "In our tests on oxides of divalent Mn or Ni, the gap in r²SCAN with a U was mostly too narrow, by up to 1.8 eV.", "r²SCAN+U can choose the wrong magnetic order, or give one to a crystal that really has none."], "caution": "Some of these results are doubtful; see the notes after them.", "values": {"infrared_active_lines": 25, "strongest_line_cm-1": null, "as_calculated_for_the_unstable_structure": {"strongest_line_cm-1": 441, "its_intensity_km_per_mol": 6674, "total_intensity_km_per_mol": 25825, "highest_polar_longitudinal_frequency_cm-1": 948, "lines": [{"frequency_cm-1": -38, "symmetry": "Eu (⊥ c)", "relative_intensity": 0, "raman_active": false, "kinetic_energy": "Pb 63%, O 34%"}, {"frequency_cm-1": 48, "symmetry": "Eg", "relative_intensity": null, "raman_active": true, "kinetic_energy": "Pb 95%"}, {"frequency_cm-1": 50, "symmetry": "A2u (∥ c)", "relative_intensity": 3, "raman_active": false, "kinetic_energy": "Pb 88%"}, {"frequency_cm-1": 58, "symmetry": "Eu (⊥ c)", "relative_intensity": 13, "raman_active": false, "kinetic_energy": "Pb 50%, O 35%"}, {"frequency_cm-1": 78, "symmetry": "Eu (⊥ c)", "relative_intensity": 1, "raman_active": false, "kinetic_energy": "O 50%, Mn 27%, Pb 22%"}, {"frequency_cm-1": 81, "symmetry": "A1u", "relative_intensity": null, "raman_active": false, "kinetic_energy": "O 100%", "motion": "turns VO₄ groups"}, {"frequency_cm-1": 85, "symmetry": "A2g", "relative_intensity": null, "raman_active": false, "kinetic_energy": "O 100%", "motion": "turns VO₄ groups"}, {"frequency_cm-1": 98, "symmetry": "A2u (∥ c)", "relative_intensity": 12, "raman_active": false, "kinetic_energy": "Pb 55%, O 20%"}, {"frequency_cm-1": 98, "symmetry": "A1g", "relative_intensity": null, "raman_active": true, "kinetic_energy": "Pb 95%"}, {"frequency_cm-1": 102, "symmetry": "Eg", "relative_intensity": null, "raman_active": true, "kinetic_energy": "O 59%, V 35%", "motion": "shifts VO₄ groups"}, {"frequency_cm-1": 113, "symmetry": "Eu (⊥ c)", "relative_intensity": 8, "raman_active": false, "kinetic_energy": "O 60%, Mn 17%"}, {"frequency_cm-1": 136, "symmetry": "Eg", "relative_intensity": null, "raman_active": true, "kinetic_energy": "O 97%", "motion": "turns VO₄ groups"}, {"frequency_cm-1": 153, "symmetry": "A1g", "relative_intensity": null, "raman_active": true, "kinetic_energy": "V 45%, O 39%", "motion": "shifts VO₄ groups"}, {"frequency_cm-1": 167, "symmetry": "A2u (∥ c)", "relative_intensity": 3, "raman_active": false, "kinetic_energy": "Mn 38%, O 34%, V 26%"}, {"frequency_cm-1": 196, "symmetry": "A1u", "relative_intensity": null, "raman_active": false, "kinetic_energy": "Mn 77%, O 23%"}, {"frequency_cm-1": 205, "symmetry": "Eg", "relative_intensity": null, "raman_active": true, "kinetic_energy": "Mn 87%"}, {"frequency_cm-1": 207, "symmetry": "Eu (⊥ c)", "relative_intensity": 11, "raman_active": false, "kinetic_energy": "Mn 90%"}, {"frequency_cm-1": 223, "symmetry": "A1g", "relative_intensity": null, "raman_active": true, "kinetic_energy": "Mn 74%"}, {"frequency_cm-1": 234, "symmetry": "A2u (∥ c)", "relative_intensity": 9, "raman_active": false, "kinetic_energy": "Mn 81%, O 15%"}, {"frequency_cm-1": 249, "symmetry": "Eu (⊥ c)", "relative_intensity": 0, "raman_active": false, "kinetic_energy": "Mn 73%, O 27%"}, {"frequency_cm-1": 300, "symmetry": "Eg", "relative_intensity": null, "raman_active": true, "kinetic_energy": "O 95%"}, {"frequency_cm-1": 303, "symmetry": "Eu (⊥ c)", "relative_intensity": 2, "raman_active": false, "kinetic_energy": "O 92%", "motion": "bends VO₄ groups"}, {"frequency_cm-1": 318, "symmetry": "Eg", "relative_intensity": null, "raman_active": true, "kinetic_energy": "O 98%", "motion": "bends VO₄ groups"}, {"frequency_cm-1": 339, "symmetry": "A2u (∥ c)", "relative_intensity": 2, "raman_active": false, "kinetic_energy": "O 82%, V 17%", "motion": "bends VO₄ groups"}, {"frequency_cm-1": 348, "symmetry": "Eu (⊥ c)", "relative_intensity": 2, "raman_active": false, "kinetic_energy": "O 70%, V 26%", "motion": "bends VO₄ groups"}, {"frequency_cm-1": 366, "symmetry": "Eu (⊥ c)", "relative_intensity": 42, "raman_active": false, "kinetic_energy": "Mn 54%, O 45%", "motion": "stretches Mn–O"}, {"frequency_cm-1": 368, "symmetry": "Eg", "relative_intensity": null, "raman_active": true, "kinetic_energy": "O 78%, V 21%", "motion": "bends VO₄ groups"}, {"frequency_cm-1": 388, "symmetry": "A1g", "relative_intensity": null, "raman_active": true, "kinetic_energy": "O 89%", "motion": "bends VO₄ groups"}, {"frequency_cm-1": 390, "symmetry": "Eu (⊥ c)", "relative_intensity": 2, "raman_active": false, "kinetic_energy": "Mn 51%, O 48%"}, {"frequency_cm-1": 395, "symmetry": "A2u (∥ c)", "relative_intensity": 7, "raman_active": false, "kinetic_energy": "O 74%, Mn 23%"}, {"frequency_cm-1": 419, "symmetry": "A1u", "relative_intensity": null, "raman_active": false, "kinetic_energy": "O 77%, Mn 23%", "motion": "stretches Mn–O"}, {"frequency_cm-1": 441, "symmetry": "Eu (⊥ c)", "relative_intensity": 100, "raman_active": false, "kinetic_energy": "O 81%, Mn 19%", "motion": "stretches Mn–O"}, {"frequency_cm-1": 444, "symmetry": "A2g", "relative_intensity": null, "raman_active": false, "kinetic_energy": "O 100%", "motion": "stretches Mn–O"}, {"frequency_cm-1": 450, "symmetry": "A1g", "relative_intensity": null, "raman_active": true, "kinetic_energy": "O 96%", "motion": "stretches Mn–O"}, {"frequency_cm-1": 464, "symmetry": "Eg", "relative_intensity": null, "raman_active": true, "kinetic_energy": "O 99%", "motion": "stretches Mn–O"}, {"frequency_cm-1": 486, "symmetry": "A1g", "relative_intensity": null, "raman_active": true, "kinetic_energy": "O 99%"}, {"frequency_cm-1": 492, "symmetry": "Eg", "relative_intensity": null, "raman_active": true, "kinetic_energy": "O 98%", "motion": "stretches Mn–O"}, {"frequency_cm-1": 505, "symmetry": "Eu (⊥ c)", "relative_intensity": 2, "raman_active": false, "kinetic_energy": "O 91%", "motion": "stretches Mn–O"}, {"frequency_cm-1": 511, "symmetry": "A2u (∥ c)", "relative_intensity": 7, "raman_active": false, "kinetic_energy": "Mn 71%, O 28%"}, {"frequency_cm-1": 564, "symmetry": "Eu (⊥ c)", "relative_intensity": 0, "raman_active": false, "kinetic_energy": "O 74%, Mn 25%", "motion": "stretches Mn–O"}, {"frequency_cm-1": 574, "symmetry": "Eg", "relative_intensity": null, "raman_active": true, "kinetic_energy": "O 100%", "motion": "stretches Mn–O"}, {"frequency_cm-1": 589, "symmetry": "A1g", "relative_intensity": null, "raman_active": true, "kinetic_energy": "O 99%", "motion": "stretches Mn–O"}, {"frequency_cm-1": 607, "symmetry": "A2u (∥ c)", "relative_intensity": 6, "raman_active": false, "kinetic_energy": "O 91%", "motion": "stretches Mn–O"}, {"frequency_cm-1": 622, "symmetry": "A2u (∥ c)", "relative_intensity": 9, "raman_active": false, "kinetic_energy": "O 60%, Mn 40%", "motion": "stretches Mn–O"}, {"frequency_cm-1": 728, "symmetry": "Eu (⊥ c)", "relative_intensity": 94, "raman_active": false, "kinetic_energy": "O 64%, V 36%", "motion": "stretches V–O antisymmetrically"}, {"frequency_cm-1": 738, "symmetry": "Eg", "relative_intensity": null, "raman_active": true, "kinetic_energy": "O 64%, V 36%", "motion": "stretches V–O antisymmetrically"}, {"frequency_cm-1": 800, "symmetry": "A2u (∥ c)", "relative_intensity": 18, "raman_active": false, "kinetic_energy": "O 88%", "motion": "stretches V–O"}, {"frequency_cm-1": 820, "symmetry": "A1g", "relative_intensity": null, "raman_active": true, "kinetic_energy": "O 88%", "motion": "stretches V–O"}, {"frequency_cm-1": 884, "symmetry": "A1g", "relative_intensity": null, "raman_active": true, "kinetic_energy": "O 78%, V 22%", "motion": "stretches V–O"}, {"frequency_cm-1": 904, "symmetry": "A2u (∥ c)", "relative_intensity": 32, "raman_active": false, "kinetic_energy": "O 81%, V 18%", "motion": "stretches V–O"}]}}, "structure": {"cell": {"a": 5.732, "c": 11.391}, "sites": [["Pb", "1a", 0, 0, 0], ["Pb", "2d", "1/3", "2/3", 0.2354], ["Mn", "2c", 0, 0, 0.3091], ["Mn", "3f", 0.5, 0, 0.5], ["V", "2d", "1/3", "2/3", 0.8628], ["O", "2d", "1/3", "2/3", 0.0088], ["O", "2d", "1/3", "2/3", 0.5844], ["O", "6i", 0.1664, 0.8336, 0.8168], ["O", "6i", 0.1773, 0.8227, 0.4071]], "relaxed_in": "r²SCAN+U (U = 1.7 eV on Mn and 1 eV on V)", "starting_structure": "a measured one from the Crystallography Open Database"}, "ground_state": {"method": "r²SCAN+U", "program": "dft", "energy_above_hull_meV_per_atom": 0, "magnetic_order": "ferromagnetic", "kind_of_order_is_decided_in_this_method": false}, "notes_on_the_results": {"notes": ["Those differ slightly, which adds to the error of any difference between the runs, and can by itself fail a check.", "The second strongest line, at 728 cm⁻¹, is 94% as strong as the strongest, so a small error could make them change places. No line or strength counts as a value, since the structure is unstable.", "The Born charges, as means over directions and each element's atoms, are 3.69 for Pb, 3.46 for Mn, 3.95 for V and −2.27 for O. A line's dipole needn't follow from the mean Born charges, since their principal values run from 2.86 to 5.29 for Pb, from 1.51 to 7.04 for Mn and from −4.78 to −0.62 for O.", "An imaginary frequency means that in r²SCAN+U the crystal would distort along that vibration. Moving the atoms along the vibration at 38i cm⁻¹ would lower the space group to Cm or C2, or further, depending on how its components are combined.", "The remaining notes are on the crystal's structure and ground state.", "The magnetic order is undecided, since the lowest states are too close to rank with confidence."]}, "run_times": {"this_property": ["r²SCAN+U finite-difference Γ-point phonons with their ground state (26 atoms, 72 k-points, spin-polarised): 8.3 min on 16 vCPUs (AMD EPYC).", "r²SCAN+U single point with Berry-phase polarisation, 22 runs (26 atoms, 196 k-points, spin-polarised): 19 s to 1.8 min each on 16 vCPUs (AMD EPYC), summing to 25 min.", "HSE06 single point (26 atoms, 36 k-points, spin-polarised): 65 s on 16 vCPUs (AMD EPYC).", "HSE06 DFPT permittivity and Born charges with their ground state (26 atoms, 36 k-points, further k-points of its own for the field's response, spin-polarised): 6.8 min on 32 vCPUs (AMD EPYC).", "r²SCAN+U finite-difference Γ-point phonons with their ground state (26 atoms, 375 k-points, spin-polarised): 52 min on 16 vCPUs (AMD EPYC).", "Together these used 27 vCPU-hours."]}}